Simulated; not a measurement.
{"formula": "In7GeIrO8", "space_group": "F-43m", "property": "point defect", "of": {"defect": "F on O's site", "site": ["O", "16e", 0.6011, 0.6011, 0.6011]}, "method": {"name": "r²SCAN supercell at one k-point, searched from several starting structures in PBEsol, corrected for its size, and set against HSE06's band edges", "program": "VASP 6.6.1, with our DFT code for the band edges and the permittivity, and pydefect 0.10.1 for the correction", "known_error": "Twenty donors' levels were 0.15 eV from measured ones on average, but the seven deeper than 0.1 eV were 0.4 off and the worst 1.4; formation energies were 0.5 eV off for Schottky and Frenkel pairs, nearly all in halides, and a like calculation of neutral oxygen vacancies was 0.8 eV off."}, "notes": ["Charges from +1 to −1 were calculated, in a supercell of 68 atoms whose images lie 10.2 Å apart. There, at one mean-value k-point, away from Γ, VASP relaxed twelve defect structures with PBEsol, and then, with r²SCAN, the best at each charge that the defect held. A relaxation stops, often at its first step in the second functional, once it is predicted to gain under 4 meV more in the first or 8 meV in the second, and that gain is counted. One that runs out of steps may have up to 50 meV left. The size correction (after Kumagai and Oba) uses a static permittivity of 16.5. Of two sites it is on the one that is lowest at a charge of +1, by 0.09 eV in PBEsol. Its other charges were started only there, and on another site its levels may differ.", "This method can miss carriers that trap themselves on low-spin Co in its oxides, so it may miss one on Ir here, and a shallow level may in truth be deep.", "Only the nearest neighbours are listed, so longer bonds may be left out.", "The remaining notes are on the crystal's structure and ground state.", "The gap of an oxide of Zn, Cd, In or tetravalent Sn in r²SCAN is often half the real one."], "structure": {"cell": {"a": 10.162}, "sites": [["In", "4a", 0, 0, 0], ["In", "24g", 0.5007, 0.25, 0.25], ["Ge", "4b", 0.5, 0.5, 0.5], ["Ir", "4c", 0.25, 0.25, 0.25], ["O", "16e", 0.6011, 0.6011, 0.6011], ["O", "16e", 0.8796, 0.8796, 0.8796]], "relaxed_in": "r²SCAN", "starting_structure": "a calculated one from the Materials Project"}, "values": {"host_band_gap_eV": 1.38, "stable_charges": [1, 0], "transition_levels": [{"charges": "+1/0", "above_valence_band_eV": 1.38, "below_conduction_band_eV": 0.01, "kind": "shallow donor"}], "formation_energy_with_fermi_level_at_valence_band_top_eV": {"+1": -0.97, "0": 0.41, "-1": 2.31}, "formation_energy_with_fermi_level_in_mid_gap_eV": -0.28, "growth_for_these_energies": {"favours_the_defect": "most", "chemical_potentials_from_elements_at_0_K_eV": {"F": -3.79, "O": -3.12}, "in_equilibrium_with": ["elemental Ge", "solid IrIn₃ from the Materials Project", "solid InOF from the Materials Project"]}}, "ground_state": {"method": "r²SCAN", "program": "our DFT code", "energy_above_hull_meV_per_atom": 0, "magnetic_order": "none"}, "notes_on_the_results": {"notes": ["Aligned by the mean electrostatic potential, HSE06's valence-band top lies 0.33 eV below r²SCAN's, and its conduction-band bottom 0.27 eV above r²SCAN's, whose gap is 0.78 eV with the supercell's settings. These values leave out spin–orbit coupling, which narrows the ground state's gap by 0.10 eV. Unless it is said below, a deep level stays put while those edges move, so its depth changes by that edge's shift.", "The level (+1/0) is shallow: no deeper state of its electron was found by a search that began in PBEsol, and a hydrogen-like model with a calculated band mass of 0.14 free-electron masses binds it by under 0.01 eV. No negative state was found to be stable in the gap (though the crossing (+1/−1) lies only 0.25 eV inside the conduction band).", "At a charge of +1, it has 1 Ge at 1.85 Å, where O had 1 Ge at 1.78 Å.", "At a charge of −1 it or the atoms near it can rearrange, but the best such structure that was found misses being stable by 0.52 eV where it comes nearest: it has 6 In at 2.35 to 2.71 Å and 7 O at 2.40 to 2.75 Å, where O had 1 Ge at 1.78 Å and 3 In at 2.37 Å (of which 1 Ge is now 3.84 Å away), and lies 2.3 Å off the site.", "F₂ and O₂ are taken as no richer than at 1000 K and 1 bar, and all else is at 0 K. With the Fermi level less than 0.97 eV above the valence-band top its energy is below zero, so it would form until it had pushed the Fermi level back."]}, "run_times": {"this_property": ["Our DFT code, HSE06 single point (17 atoms, 4×4×4 k-mesh): 34 s on 16 vCPUs (AMD EPYC).", "Our DFT code, r²SCAN single point with band energies (17 atoms, 4×4×4 k-mesh, bands at 4 k-points): 11 s on 4 vCPUs (AMD EPYC).", "Our DFT code, r²SCAN DFPT Γ-point phonons, permittivity and Born charges with their ground state (17 atoms, 5×5×5 k-mesh, further k-points of its own for the field's response): 2.2 min on 16 vCPUs (AMD EPYC).", "pydefect, finite-size charge corrections, 11 runs: 2 to 3 s each on 4 vCPUs (AMD EPYC), summing to 24 s.", "Its runs, timed or not, include those on the perfect crystal, and any on an element, but not those behind its hull of competing phases."]}}